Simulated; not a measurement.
{"formula": "Nb3Mo4", "space_group": "R-3", "property": "Bader charges", "method": {"name": "r²SCAN, with Bader's analysis of the density", "program": "our DFT code", "known_error": "In our tests on over 100 crystals, our DFT code's and VASP's mean charges of an element differed by 0.01 e in the median, and by about 0.3 e at most, in perchlorates, where our DFT code's match a calculation with all the electrons."}, "notes": ["Sites are numbered by element in the order of the structure's list, and are given only where an element's atoms differ by 0.05 e or more.", "A Bader charge is not an oxidation state: in a salt it's usually smaller, and in an alloy it also counts how the atoms share the space.", "Our own script averages the atoms' charges, and gives any maximum of the density on a bond between two like atoms of a non-metal or metalloid to those atoms.", "Electrons between the atoms, as in an electride, count as an atom's unless the density has a maximum there."], "caution": "The crystal's structure or ground state is in some doubt; see the notes after the results.", "values": {"mean_charges_e": {"Nb": 0.59, "Mo": -0.45}, "charges_of_unlike_sites_e": {"Mo1": -0.43, "Mo2": -0.12, "Mo3": -0.5}, "mean_basin_volumes_Å3": {"Nb": 14.9, "Mo": 17.7}}, "structure": {"cell": {"a": 12.014, "c": 5.553}, "sites": [["Nb", "18f", 0.0479, 0.238, 0.1668], ["Mo", "3a", 0, 0, 0], ["Mo", "3b", 0, 0, 0.5], ["Mo", "18f", 0.0472, 0.2363, 0.666]], "relaxed_in": "r²SCAN", "starting_structure": "a calculated one from the Alexandria database"}, "ground_state": {"method": "r²SCAN", "program": "our DFT code", "energy_above_hull_meV_per_atom": 10, "magnetic_order": "none"}, "notes_on_the_results": {"notes": ["The remaining notes are on the crystal's structure and ground state.", "Another structure of this formula, one built by analogy with a form of Ta₃Mo₄, in space group I4/mmm, lies 7 meV per atom below the crystal."]}, "run_times": {"this_property": ["Our DFT code, r²SCAN single point with Bader charges (14 atoms, 490 k-points): 19 s on 16 vCPUs (AMD EPYC)."]}}